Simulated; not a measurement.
{"formula": "MgMnPt2", "space_group": "P4/mmm", "property": "altermagnetism and spin splitting", "method": {"name": "r²SCAN", "program": "dft", "known_error": "Its classing of a given order agreed with a second analysis for all 137 antiferromagnets in our tests, so it is as sure as the calculated order and structure."}, "notes": ["In the calculated order, spins are opposed in all of the Mn–Mn pairs at 2.90 Å and in none at 4.10 Å. The real crystal's pattern can be another.", "The values leave out spin–orbit coupling.", "The remaining notes are on the crystal's structure and ground state.", "r²SCAN can give a metal moments that are too large, or that the real one lacks, and can choose the wrong order."], "structure": {"cell": {"a": 2.902, "c": 7.184}, "sites": [["Mg", "1a", 0, 0, 0], ["Mn", "1b", 0, 0, 0.5], ["Pt", "2h", 0.5, 0.5, 0.2542]], "relaxed_in": "r²SCAN", "starting_structure": "a calculated one from the Alexandria database"}, "values": {"is_altermagnet": false, "largest_spin_moment_within_a_sphere_μB": 4.06}, "ground_state": {"method": "r²SCAN", "program": "dft", "energy_above_hull_meV_per_atom": 16, "magnetic_order": "antiferromagnetic"}, "notes_on_the_results": {"notes": ["It isn't an altermagnet, since a translation takes one spin's atoms to the other's, which makes the two spins' bands the same at every k-point. None of the orders that were searched is one."]}}